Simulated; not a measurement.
{"material": "amorphous SiO₂/largely crystalline HfO₂ with an oxide layer of Y, at 3.6×10¹⁴ cations/cm²", "family": "thinner and thicker dipole layers between amorphous silica and largely crystalline hafnia", "design": {"dopant": "Y", "codopant": null, "share": 50, "cations": 4}, "added_cations_1e14_per_cm2": {"Y": 3.63}, "method": "Learned potentials made this structure. NEP89 quenched the two films, and PET-MAD relaxed them, and then, with every mass set to 25 u, melted the middle of the stack at 5000 K, held it at 3200 K for 4.5 ps, cooled it to 1400 K in 9 ps and then to 100 K, and relaxed it. r²SCAN at 500 eV (PAW, Γ point, dipole correction) then relaxed it for up to 12 steps, towards 0.12 eV/Å. Atoms tagged 0 stayed where the potentials put them, and those tagged 2 moved as one body. The undoped stacks' and crystalline oxides' values were calculated beforehand in the DFT code, with the same PAW files. A threshold shift is the vacuum step of a blank, which is the same stack with a layer of HfO₂, less this stack's. The blank's layer has as many cations as this one. What HSE06 adds to the blank is taken from a blank with eight. No cell was tested for whether bonds still join the silica to the hafnia.", "check_against_measurements": "At this dose the method failed its check. With La, Al and Y, mean shifts from the blank were 0.165 V off, where predicting no shift gives 0.166, though the three came out in the measured order. From the stack with no layer, which wasn't the check's zero, they were 0.05 V off. The measured values were interpolated or scaled from other doses, and the other elements and quantities are unchecked at this one. Measured with Y alone, in other stacks: −0.14 V for 0.1 nm of its oxide, and −0.22 V for 0.7 nm (Zheng et al., IEEE Transactions on Electron Devices, 2022).", "limits": "There is no silicon channel, gate metal or fixed charge, and the layer was put at the interface by hand. The potentials have no explicit long-range electrostatics. PET-MAD's energies favour large dipoles more than r²SCAN's do, so it probably exaggerates differences between layers. The slab's free faces can set its gap. The melt's height is fixed by an assumed volume for each oxide, which the added thickness mostly repeats.", "note": "This is one small glass. Its step scatters from glass to glass by 0.6 to 1.2 V, depending on the layer, so only the mean of many is a prediction. A state's shares are as the DFT code divides it among the atoms, and another division would give other shares.", "zero_of_the_shifts": "The blank only adds HfO₂ to HfO₂, which should shift nothing, yet its vacuum step lies 0.21 ± 0.05 V from that of the stack with no layer, for an unknown cause. So the zero of these shifts is unsure by about that much, and those from the blank were mostly more negative than the measured ones. This layer's mean shift is negative from the blank and positive from the stack with no layer, so the calculation doesn't show which way it moves a threshold.", "threshold_shift_of_all_cells_V": {"mean": -0.165, "standard_error": 0.071, "cells": 128, "mean_from_the_stack_with_no_layer": 0.048}, "r2SCAN": {"vacuum_step_hafnia_less_silica_eV": -2.429, "slab_gap_eV": 3.828, "highest_filled_state_shares": {"O": 0.96, "Si": 0.04, "Hf": 0.0, "Y": 0.0}, "lowest_empty_state_shares": {"O": 0.38, "Si": 0.0, "Hf": 0.61, "Y": 0.0}, "threshold_shift_V": 0.762, "largest_force_left_eV_per_angstrom": 0.072, "dopants": {"Y": {"effective_coordination_number": 4.87, "oxygen_bond_angstrom": 2.24, "share_of_its_oxygens_on_Si": 0.76, "share_of_its_oxygens_on_Hf": 0.57}}, "Si_O_Si_bridges": 40, "oxygens_on_one_Si": 16, "O_O_bonds": 0}, "structure_from_the_learned_potentials": {"cell_angstrom": [10.5, 10.5, 28.0], "elements": "O O O Si O O Si O O Si Si Si O O Si Si O Si O Si O Si Si Si O O Si O Si O O O Si Si O O Si O O Si O O Si O O O O O O O O O O Si O Si Si O O Si O O O O O O O O Si O O O O O O O Hf Hf Hf Hf Hf Hf O Hf O Hf O O O O Hf O Hf O O O Hf O O Hf O O O O O O Hf Hf O O O O Hf Hf O O O O O O O O O O Hf O O O O O Hf Hf Hf Hf O Hf O Hf O O O O O Hf Y Y O O O O O Y O Y", "tags": "1001000010000011101111011111001000101000010000101111001100011000011101012112222121111112122211222211221111112121212121112122212122112222121212211111111111", "positions_angstrom": [[0.968, 10.163, 12.669], [1.394, 6.51, 7.486], [8.62, 4.161, 5.228], [2.857, 5.333, 13.993], [8.257, 10.079, 8.768], [5.277, 7.773, 5.7], [3.845, 8.242, 6.268], [9.301, 0.424, 6.667], [5.567, 9.67, 13.564], [4.896, 7.31, 8.979], [1.675, 0.043, 8.854], [8.517, 4.153, 8.356], [9.757, 8.275, 7.4], [2.667, 0.768, 7.817], [7.251, 9.039, 9.827], [7.696, 5.054, 15.756], [9.052, 5.985, 15.533], [6.628, 7.547, 6.554], [4.221, 6.319, 10.005], [1.977, 0.729, 11.956], [4.194, 2.437, 10.171], [6.406, 8.605, 12.565], [4.367, 3.67, 6.271], [4.013, 10.259, 13.759], [7.171, 9.458, 11.431], [9.303, 6.35, 11.819], [9.113, 6.47, 10.248], [3.389, 5.792, 12.522], [2.022, 5.938, 6.103], [6.277, 7.185, 8.121], [5.609, 8.724, 9.668], [3.202, 4.806, 6.137], [3.911, 0.792, 6.806], [8.727, 9.536, 7.318], [6.458, 2.686, 9.772], [3.847, 7.892, 7.872], [10.441, 9.944, 13.888], [3.892, 2.138, 5.848], [4.679, 3.568, 7.86], [0.535, 7.675, 8.206], [0.061, 2.708, 6.397], [8.279, 4.478, 17.21], [7.195, 4.681, 5.899], [7.486, 8.92, 6.486], [1.434, 8.998, 8.45], [0.747, 5.16, 5.386], [0.524, 8.51, 14.608], [3.81, 9.864, 6.026], [0.012, 6.958, 9.558], [10.425, 0.689, 14.966], [7.101, 7.714, 13.751], [1.59, 2.144, 12.617], [7.202, 4.192, 7.437], [10.064, 4.243, 6.048], [8.066, 7.652, 9.875], [4.66, 6.015, 11.556], [5.148, 2.332, 8.789], [7.341, 6.294, 5.838], [0.371, 0.977, 8.653], [5.468, 3.005, 11.113], [2.023, 0.3, 10.396], [2.702, 7.331, 5.514], [9.688, 4.899, 7.499], [8.979, 2.593, 8.473], [5.714, 4.137, 5.421], [5.649, 2.354, 12.559], [5.494, 4.642, 11.438], [8.491, 5.05, 9.698], [9.943, 1.676, 7.521], [5.374, 7.4, 12.06], [5.21, 1.019, 7.802], [3.512, 0.356, 12.384], [10.074, 0.803, 22.772], [3.297, 8.879, 14.176], [10.131, 9.639, 19.126], [1.325, 3.196, 20.756], [3.077, 4.613, 21.237], [1.325, 1.95, 22.343], [8.33, 7.195, 22.347], [10.229, 5.542, 17.296], [6.577, 4.614, 21.236], [8.374, 2.98, 18.614], [8.296, 1.649, 16.88], [8.246, 8.28, 18.702], [3.436, 6.447, 15.074], [3.016, 0.36, 17.108], [6.642, 7.091, 18.665], [8.336, 8.444, 20.764], [3.636, 8.869, 16.684], [1.326, 5.724, 20.956], [10.077, 9.859, 21.25], [1.328, 8.445, 20.763], [1.459, 3.062, 18.519], [1.298, 6.933, 17.165], [10.08, 8.492, 22.726], [3.076, 8.493, 22.72], [8.326, 1.948, 22.342], [3.074, 3.246, 22.712], [3.446, 3.855, 14.392], [5.538, 5.482, 17.873], [10.075, 3.244, 22.717], [4.825, 0.475, 20.953], [1.538, 1.692, 16.694], [6.065, 9.0, 16.822], [6.636, 9.672, 19.161], [4.084, 6.736, 18.171], [4.855, 8.485, 18.491], [2.142, 7.965, 15.618], [4.828, 5.728, 20.948], [0.981, 4.119, 16.83], [6.574, 3.245, 22.707], [3.155, 4.154, 19.082], [3.074, 9.862, 21.246], [6.873, 0.308, 17.469], [3.081, 6.051, 22.765], [10.135, 4.399, 19.056], [8.328, 0.471, 20.957], [2.976, 1.625, 18.746], [3.883, 0.852, 14.989], [6.741, 1.798, 18.918], [3.076, 0.805, 22.768], [9.84, 7.093, 18.634], [1.324, 0.473, 20.958], [4.823, 3.201, 20.753], [6.576, 9.862, 21.245], [6.488, 4.303, 19.175], [6.578, 6.051, 22.764], [6.408, 6.043, 16.108], [8.332, 3.196, 20.755], [8.328, 5.724, 20.953], [10.1, 0.533, 17.02], [4.788, 2.629, 18.723], [4.824, 1.951, 22.337], [4.829, 7.197, 22.343], [10.077, 6.049, 22.769], [10.078, 4.611, 21.241], [10.161, 1.879, 18.573], [1.328, 7.196, 22.348], [5.04, 3.667, 17.022], [6.579, 8.493, 22.717], [3.018, 9.445, 19.04], [4.827, 8.45, 20.761], [6.574, 0.804, 22.766], [1.116, 8.377, 18.674], [9.282, 7.281, 13.652], [5.338, 7.852, 15.148], [1.218, 9.607, 17.018], [8.594, 9.588, 17.153], [9.029, 9.419, 13.44], [1.27, 5.155, 14.146], [4.953, 0.935, 17.372], [1.392, 2.898, 14.616], [7.196, 3.957, 14.75], [5.32, 2.838, 14.608]]}, "structure_after_r2SCAN": {"cell_angstrom": [10.5, 10.5, 28.0], "elements": "O O O Si O O Si O O Si Si Si O O Si Si O Si O Si O Si Si Si O O Si O Si O O O Si Si O O Si O O Si O O Si O O O O O O O O O O Si O Si Si O O Si O O O O O O O O Si O O O O O O O Hf Hf Hf Hf Hf Hf O Hf O Hf O O O O Hf O Hf O O O Hf O O Hf O O O O O O Hf Hf O O O O Hf Hf O O O O O O O O O O Hf O O O O O Hf Hf Hf Hf O Hf O Hf O O O O O Hf Y Y O O O O O Y O Y", "tags": "1001000010000011101111011111001000101000010000101111001100011000011101012112222121111112122211222211221111112121212121112122212122112222121212211111111111", "positions_angstrom": [[1.356, 9.805, 12.613], [1.394, 6.51, 7.486], [8.62, 4.161, 5.228], [3.322, 4.907, 13.959], [8.257, 10.079, 8.768], [5.277, 7.773, 5.7], [3.845, 8.242, 6.268], [9.301, 0.424, 6.667], [5.888, 9.402, 13.627], [4.896, 7.31, 8.979], [1.675, 0.043, 8.854], [8.517, 4.153, 8.356], [9.757, 8.275, 7.4], [2.667, 0.768, 7.817], [7.298, 8.998, 9.815], [8.321, 4.524, 15.66], [9.635, 5.503, 15.457], [6.628, 7.547, 6.554], [4.323, 6.256, 10.009], [2.306, 0.444, 11.934], [4.298, 2.422, 10.226], [6.671, 8.391, 12.538], [4.367, 3.67, 6.271], [4.313, 9.915, 13.695], [7.329, 9.36, 11.438], [9.426, 6.255, 11.778], [9.157, 6.429, 10.224], [3.615, 5.493, 12.47], [2.022, 5.938, 6.103], [6.277, 7.185, 8.121], [5.643, 8.698, 9.716], [3.202, 4.806, 6.137], [3.911, 0.792, 6.806], [8.727, 9.536, 7.318], [6.544, 2.624, 9.657], [3.847, 7.892, 7.872], [10.898, 9.558, 13.874], [3.892, 2.138, 5.848], [4.679, 3.568, 7.86], [0.535, 7.675, 8.206], [0.061, 2.708, 6.397], [8.906, 3.927, 17.108], [7.195, 4.681, 5.899], [7.486, 8.92, 6.486], [1.434, 8.998, 8.45], [0.747, 5.16, 5.386], [0.934, 8.077, 14.542], [3.81, 9.864, 6.026], [0.044, 6.94, 9.551], [11.042, 0.244, 14.997], [7.446, 7.466, 13.642], [1.98, 1.817, 12.678], [7.202, 4.192, 7.437], [10.064, 4.243, 6.048], [8.097, 7.598, 9.848], [4.853, 5.865, 11.505], [5.148, 2.332, 8.789], [7.341, 6.294, 5.838], [0.371, 0.977, 8.653], [5.677, 2.917, 11.054], [2.176, 0.229, 10.355], [2.702, 7.331, 5.514], [9.688, 4.899, 7.499], [8.979, 2.593, 8.473], [5.714, 4.137, 5.421], [5.992, 2.186, 12.432], [5.755, 4.543, 11.376], [8.495, 5.026, 9.704], [9.943, 1.676, 7.521], [5.583, 7.214, 12.087], [5.21, 1.019, 7.802], [3.854, 0.005, 12.294], [10.754, 0.162, 22.69], [3.593, 8.542, 14.093], [10.803, 9.035, 19.052], [2.005, 2.556, 20.674], [3.758, 3.973, 21.156], [2.005, 1.31, 22.262], [9.011, 6.555, 22.265], [10.875, 4.984, 17.185], [7.257, 3.974, 21.155], [9.011, 2.411, 18.527], [8.953, 1.093, 16.853], [8.903, 7.69, 18.618], [3.964, 6.042, 14.974], [3.656, -0.177, 17.003], [7.326, 6.487, 18.57], [9.016, 7.804, 20.683], [4.237, 8.338, 16.561], [2.007, 5.083, 20.875], [10.758, 9.219, 21.168], [2.009, 7.805, 20.682], [2.109, 2.468, 18.475], [1.93, 6.382, 17.074], [10.761, 7.851, 22.645], [3.756, 7.853, 22.638], [9.006, 1.308, 22.26], [3.755, 2.606, 22.63], [4.032, 3.478, 14.309], [6.226, 4.914, 17.778], [10.756, 2.604, 22.636], [5.506, -0.165, 20.872], [2.118, 1.133, 16.76], [6.691, 8.414, 16.762], [7.292, 9.074, 19.078], [4.762, 6.159, 18.027], [5.497, 7.901, 18.406], [2.6, 7.515, 15.494], [5.508, 5.087, 20.867], [1.652, 3.561, 16.81], [7.254, 2.604, 22.626], [3.833, 3.558, 19.014], [3.754, 9.221, 21.164], [7.511, -0.269, 17.38], [3.761, 5.41, 22.684], [10.779, 3.824, 18.969], [9.008, -0.169, 20.876], [3.676, 1.032, 18.673], [4.147, 0.507, 14.931], [7.382, 1.188, 18.843], [3.756, 0.165, 22.686], [10.49, 6.503, 18.539], [2.004, -0.167, 20.877], [5.504, 2.561, 20.672], [7.256, 9.222, 21.164], [7.15, 3.689, 19.085], [7.258, 5.411, 22.683], [7.006, 5.499, 15.978], [9.012, 2.556, 20.674], [9.009, 5.084, 20.872], [10.74, -0.021, 17.024], [5.461, 2.048, 18.617], [5.505, 1.311, 22.256], [5.509, 6.557, 22.262], [10.757, 5.409, 22.688], [10.758, 3.97, 21.16], [10.789, 1.301, 18.584], [2.008, 6.556, 22.266], [5.703, 3.11, 16.924], [7.259, 7.853, 22.636], [3.683, 8.832, 18.975], [5.507, 7.809, 20.68], [7.254, 0.164, 22.684], [1.784, 7.78, 18.587], [9.584, 6.991, 13.659], [5.809, 7.364, 15.103], [1.857, 9.041, 16.945], [9.236, 9.016, 17.09], [9.424, 9.151, 13.504], [1.772, 4.682, 14.282], [5.614, 0.395, 17.179], [2.016, 2.396, 14.696], [7.836, 3.408, 14.664], [5.893, 2.408, 14.511]]}, "run_times": ["melt and quench of 2 cells with the learned potential PET-MAD, 64 runs (154 atoms): 2,004 to 4,438 s each on 4 vCPUs (AMD EPYC, Intel Xeon).", "r²SCAN relaxation, 128 runs (154 atoms): 98 to 738 s each on 16 vCPUs (AMD EPYC, Intel Xeon).", "HSE06 single point, 4 runs (154 atoms): 364 to 607 s each on 16 vCPUs (AMD EPYC)."]}